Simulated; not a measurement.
{"formula": "KSn2Se4", "space_group": "Cm", "property": "refractive index and optical absorption", "method": {"name": "r²SCAN+rVV10 by independent particles, moved to HSE06's gap, without excitons, local fields, phonons or spin–orbit coupling", "program": "dft", "known_error": "In our tests on 54 crystals with direct gaps over 1.2 eV, it missed the refractive index measured below the gap by 3% on average, while Abbe numbers were about a quarter too high, and absorption near the edge was often only half the measured."}, "notes": ["The onsets share the error of HSE06's gap. In our tests on 150 semiconductors to which it gave 1 to 4 eV, HSE06 missed the measured gap by 0.3 eV on average, and was up to about 1 eV too narrow in ionic ones.", "Coordinates of k are in the reciprocal axes of the conventional cell.", "The remaining notes are on the crystal's structure and ground state.", "The gap in r²SCAN+rVV10 is typically 20 to 30% too narrow, by our tests."], "values": {"refractive_index_at_long_wavelengths": 2.47, "electronic_permittivity": 6.09, "refractive_index_at_589_nm": 2.76, "refractive_index_at_589_nm_by_polarisation": {"at 47° from c": 2.71, "along b": 2.78, "at 40° from a": 2.79}, "birefringence_at_long_wavelengths": 0.078, "birefringence_at_589_nm": 0.079, "abbe_number": null, "onset_of_direct_absorption_at_1_per_μm_eV": 2.29, "onset_above_band_gap_eV": 0.25, "onset_of_direct_absorption_at_10_per_μm_eV": 2.85, "direct_absorption_at_589_nm_per_μm": 0, "efficiency_of_an_ideal_solar_cell_0.5_μm_thick_by_direct_absorption_percent": 14.6}, "structure": {"cell": {"a": 6.473, "b": 18.947, "c": 7.422, "beta": 96.8}, "sites": [["K", "4b", 0, 0.1549, 0], ["Sn", "2a", 0.4033, 0, 0.5864], ["Sn", "2a", 0.5083, 0, 0.0933], ["Sn", "4b", 0.4863, 0.189, 0.4058], ["Se", "2a", 0.1772, 0, 0.8365], ["Se", "2a", 0.1845, 0, 0.2864], ["Se", "4b", 0.0077, 0.3351, 0.0803], ["Se", "4b", 0.1175, 0.1879, 0.5032], ["Se", "4b", 0.1801, 0.4025, 0.6148]], "relaxed_in": "r²SCAN+rVV10", "starting_structure": "a calculated one from the Materials Project"}, "ground_state": {"method": "r²SCAN+rVV10", "program": "dft", "energy_above_hull_meV_per_atom": 17, "magnetic_order": "none"}, "notes_on_the_results": {"notes": ["Every transition is moved up by 0.47 eV, which makes the least direct gap 2.26 eV, as in HSE06. The band gap in HSE06 is 2.04 eV, and without phonons nothing is absorbed between the two.", "The transition across r²SCAN+rVV10's least direct gap, at a point near k = (0.46, 0.02, 0), is weak: its Kane energy 2|p|²/m is 0.17 eV, as a mean over polarisations. The first transition at that point whose mean Kane energy is 1 eV or more lies 0.97 eV higher.", "Some polarisation reaches 1 per μm at 2.26 eV, and at 2.36 eV all of them do, a spread of 0.10 eV. The first polarisation lies along a and the last at 5° from c, 77° apart.", "Up to 9 eV, the mean ε₂, smoothed, has a peak of 8.3 at 5.2 eV.", "The mean index rises by 0.2632 from 656 to 486 nm, for an Abbe number of 6.7, which doesn't count, since the crystal absorbs at or near those wavelengths.", "Sunlight (AM1.5G) offers 13.6 mA/cm² above the band gap of 2.04 eV, of which a film 500 nm thick on a mirror, with no reflection at its front, absorbs 9.1 by direct transitions. With only the radiative loss of a perfect absorber with that gap, a film's efficiency would be 14.6%."]}, "run_times": {"this_property": ["HSE06 single point with band energies (14 atoms, 36 k-points, bands at 6 k-points): 54 s on 32 vCPUs (AMD EPYC).", "r²SCAN+rVV10 single point with independent-particle optics, 2 runs (14 atoms, 36 k-points): 91 s (1 k-point for the optics, 28 empty bands) and 27 min (79 empty bands) on 4 vCPUs (AMD EPYC).", "Together these used 2.4 vCPU-hours."]}}